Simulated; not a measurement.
{"material": "amorphous ZrO₂ on AlGaAs₂", "family": "amorphous insulators on silicon, germanium and other cubic channels", "design": {"channel": "AlGaAs2", "host": "Zr", "guest": null, "share": 0.1, "nitrogen": 0}, "what": "one periodic stack of amorphous ZrO₂ and AlGaAs₂(001), with two interfaces", "formula": "Al24Ga24Zr42As40O96", "method": "A stack is periodic, with two abrupt interfaces on AlGaAs₂(001), and has no native oxide, interlayer, hydrogen or fixed charge. Both of the channel's faces end in Al and Ga. The insulator has just enough extra anions to take the electrons of the faces' cut bonds. The channel is an unstrained, ordered cell of eight atoms, and not a random alloy. The insulator was melted and quenched between the faces by the learned potential PET-MAD, with every mass set to 25 u, under restraints that keep the channel whole, its back bonds free of anions, the anions apart and the film unpolarised. Then r²SCAN relaxed it for up to about eight steps at one k-point, with the channel's inner planes held, and lined up the two sides by the potentials at their atoms. The insulator's edges are medians over 6 cells of the glass alone, which PET-MAD quenched and r²SCAN relaxed. They are from PBE0 with 1/ε∞ of exact exchange, in one snapshot of PET-MAD's zero-point and 300 K vibrations. The channel's edges are HSE06's at r²SCAN's lattice, with the valence edge raised as spin–orbit coupling raises r²SCAN's. The code is our DFT code, but for the channel's lattice and spin–orbit shift and the glass's ε∞, which are VASP's.", "check_against_measurements": {"summary": "This method failed its check, against internal photoemission from one group on 12 channels and photoemission from seven groups on silicon. Between channels, a change in the insulator's conduction edge over the channel's valence edge was 0.68 eV off (root mean square), where 0.5 was allowed and predicting no change gives 0.70. A change of insulator was 0.69 eV off for electrons, against 0.64, and 0.87 for holes, against 0.92. Without silica, both were about twice as far off as predicting no change. Against internal photoemission, the conduction edges of insulators other than silica lay 0.5 eV too low on silicon, on average, and 0.5 eV too high on germanium. Barriers for holes were 0.7 eV too high on average, and Al₂O₃'s and HfO₂'s on silicon 0.9 to 2.3 eV too high. Nine of the alloy channels weren't compared, SiGe among them. The channel's gap, which the barrier for electrons subtracts, is unchecked, as are the density, the permittivity and the bonds.", "properties": {}}, "caveats": ["The potential feels no long-range field, and it sets where the ions near the interface end up, and so the interface's dipole. Melting eight pairs again in r²SCAN moved their mean barriers by up to 0.7 eV, and the standard errors leave that out.", "A stack has a gap if r²SCAN gives it over 0.3 eV at its one k-point. The others are averaged in, and the mean is unsound if they are the majority.", "By our own rule, a cell is partly crystallised if its cations' strongest Bragg peak is over half a perfect crystal's. Glassy ones have 0.15 to 0.4 of it, and some lie between.", "The hybrid's gaps of these glasses can miss those of real films by about 2 eV either way. Silica's is 9.9 eV against a measured 8.9 (Afanas'ev and Stesmans, 2000)."], "this_stack": {"electron_barrier_ev": 1.13, "hole_barrier_ev": 2.583, "r2scan_gap_at_one_k_point_ev": 2.18}, "mean_of_all_stacks": {"electron_barrier_ev": 0.765, "hole_barrier_ev": 2.947, "percent_with_a_gap": 100.0}, "partly_crystallised": false, "strongest_bragg_peak_of_the_cations": 0.313, "mean_atom_of_the_channel_faces": {"bonds_to_insulator_anions": 2.0, "bonds_to_insulator_cations": 0.0, "bonds_along_the_face": 0.0, "share_with_under_four_bonds": 0.0}, "largest_force_left_ev_angstrom": 0.043, "quench_ps": 13.8, "structure_from_learned_potential": {"lattice_angstrom": [[11.347, 0.0, 0.0], [0.0, 11.347, 0.0], [0.0, 0.0, 31.011]], "sites_fractional": [["Al", 0.0349, 0.0228, 0.4666], ["Ga", 0.233, 0.2397, 0.4546], ["Al", 0.9865, 0.4783, 0.4533], ["Ga", 0.2582, 0.7592, 0.4569], ["Al", 0.4794, 0.9711, 0.4643], ["Ga", 0.7709, 0.2676, 0.4489], ["Al", 0.5163, 0.5274, 0.4607], ["Ga", 0.7212, 0.7309, 0.4505], ["As", 0.1225, 0.3702, 0.4077], ["As", 0.3791, 0.1202, 0.4162], ["As", 0.1216, 0.8786, 0.4145], ["As", 0.3719, 0.6206, 0.4128], ["As", 0.6191, 0.3815, 0.4129], ["As", 0.8833, 0.1139, 0.4141], ["As", 0.6114, 0.876, 0.4104], ["As", 0.8713, 0.6204, 0.4108], ["Al", 0.9964, 0.243, 0.3651], ["Ga", 0.2514, 0.0003, 0.3675], ["Al", 0.9983, 0.7504, 0.3674], ["Ga", 0.2486, 0.498, 0.3654], ["Al", 0.4977, 0.248, 0.3678], ["Ga", 0.7486, 0.9976, 0.3674], ["Al", 0.4946, 0.7477, 0.3653], ["Ga", 0.7479, 0.4989, 0.3649], ["As", 0.1246, 0.125, 0.3202], ["As", 0.3754, 0.375, 0.3202], ["As", 0.1246, 0.625, 0.3202], ["As", 0.3754, 0.875, 0.3202], ["As", 0.6246, 0.125, 0.3202], ["As", 0.8754, 0.375, 0.3202], ["As", 0.6246, 0.625, 0.3202], ["As", 0.8754, 0.875, 0.3202], ["Al", 0.0, 0.0, 0.2744], ["Ga", 0.25, 0.25, 0.2744], ["Al", 0.0, 0.5, 0.2744], ["Ga", 0.25, 0.75, 0.2744], ["Al", 0.5, 0.0, 0.2744], ["Ga", 0.75, 0.25, 0.2744], ["Al", 0.5, 0.5, 0.2744], ["Ga", 0.75, 0.75, 0.2744], ["As", 0.1246, 0.375, 0.2287], ["As", 0.3754, 0.125, 0.2287], ["As", 0.1246, 0.875, 0.2287], ["As", 0.3754, 0.625, 0.2287], ["As", 0.6246, 0.375, 0.2287], ["As", 0.8754, 0.125, 0.2287], ["As", 0.6246, 0.875, 0.2287], ["As", 0.8754, 0.625, 0.2287], ["Al", 0.0, 0.25, 0.183], ["Ga", 0.25, 0.0, 0.183], ["Al", 0.0, 0.75, 0.183], ["Ga", 0.25, 0.5, 0.183], ["Al", 0.5, 0.25, 0.183], ["Ga", 0.75, 0.0, 0.183], ["Al", 0.5, 0.75, 0.183], ["Ga", 0.75, 0.5, 0.183], ["As", 0.1246, 0.125, 0.1372], ["As", 0.3754, 0.375, 0.1372], ["As", 0.1246, 0.625, 0.1372], ["As", 0.3754, 0.875, 0.1372], ["As", 0.6246, 0.125, 0.1372], ["As", 0.8754, 0.375, 0.1372], ["As", 0.6246, 0.625, 0.1372], ["As", 0.8754, 0.875, 0.1372], ["Al", 0.001, 0.9941, 0.0898], ["Ga", 0.2538, 0.2492, 0.0926], ["Al", 0.0013, 0.5002, 0.094], ["Ga", 0.2532, 0.7516, 0.0896], ["Al", 0.4908, 0.007, 0.092], ["Ga", 0.7487, 0.2505, 0.0896], ["Al", 0.5028, 0.4996, 0.0874], ["Ga", 0.7455, 0.754, 0.0925], ["As", 0.1234, 0.3704, 0.0514], ["As", 0.3737, 0.1335, 0.0414], ["As", 0.1237, 0.8681, 0.0408], ["As", 0.3749, 0.6264, 0.042], ["As", 0.6342, 0.3764, 0.0372], ["As", 0.8725, 0.1196, 0.0453], ["As", 0.607, 0.8732, 0.0505], ["As", 0.8853, 0.6327, 0.0491], ["Al", 0.0023, 0.25, 0.0039], ["Ga", 0.2155, 0.0329, 0.0001], ["Al", 0.0323, 0.7026, 0.9948], ["Ga", 0.2358, 0.4977, 0.004], ["Al", 0.5236, 0.2278, 0.9924], ["Ga", 0.7261, 0.0002, 0.0067], ["Al", 0.5051, 0.7495, 0.9952], ["Ga", 0.8098, 0.4784, 0.0018], ["O", 0.3463, 0.8678, 0.684], ["O", 0.0356, 0.6158, 0.8834], ["O", 0.9789, 0.7819, 0.9501], ["O", 0.4999, 0.4941, 0.5942], ["O", 0.8698, 0.4629, 0.8794], ["O", 0.0918, 0.8873, 0.6859], ["Zr", 0.1799, 0.2632, 0.7237], ["Zr", 0.4911, 0.2598, 0.7884], ["O", 0.2993, 0.6007, 0.6596], ["Zr", 0.572, 0.6162, 0.5505], ["O", 0.7214, 0.8441, 0.8121], ["O", 0.7115, 0.0061, 0.87], ["O", 0.8952, 0.9037, 0.6145], ["O", 0.4447, 0.7391, 0.57], ["O", 0.2387, 0.9104, 0.762], ["Zr", 0.3994, 0.3931, 0.9099], ["O", 0.1208, 0.6879, 0.7955], ["O", 0.0316, 0.3562, 0.6437], ["O", 0.3704, 0.075, 0.7902], ["O", 0.5644, 0.2543, 0.6491], ["Zr", 0.8791, 0.86, 0.5405], ["O", 0.7528, 0.9151, 0.9575], ["Zr", 0.864, 0.9625, 0.8339], ["Zr", 0.0331, 0.5391, 0.758], ["O", 0.5274, 0.2736, 0.5619], ["O", 0.7595, 0.2518, 0.5844], ["Zr", 0.8564, 0.2875, 0.8637], ["O", 0.9261, 0.3689, 0.9793], ["O", 0.6772, 0.564, 0.8267], ["O", 0.0086, 0.9482, 0.5142], ["O", 0.2096, 0.1742, 0.8632], ["O", 0.077, 0.5396, 0.4917], ["O", 0.8126, 0.7069, 0.6499], ["O", 0.1995, 0.9449, 0.866], ["O", 0.9895, 0.2101, 0.5545], ["O", 0.1313, 0.458, 0.8059], ["Zr", 0.3713, 0.3811, 0.5552], ["O", 0.9524, 0.4727, 0.5635], ["O", 0.9116, 0.1408, 0.8323], ["Zr", 0.8652, 0.1842, 0.7668], ["Zr", 0.0636, 0.8142, 0.8938], ["O", 0.2949, 0.248, 0.591], ["Zr", 0.6166, 0.1107, 0.9129], ["O", 0.9214, 0.7951, 0.8557], ["O", 0.8876, 0.5866, 0.7942], ["O", 0.48, 0.8132, 0.8572], ["Zr", 0.6328, 0.3731, 0.6064], ["O", 0.7024, 0.9339, 0.6904], ["Zr", 0.3137, 0.8494, 0.5452], ["O", 0.778, 0.4445, 0.6397], ["O", 0.3211, 0.3091, 0.7649], ["Zr", 0.0828, 0.8245, 0.7536], ["O", 0.3147, 0.4123, 0.9638], ["Zr", 0.5371, 0.6389, 0.8572], ["O", 0.2441, 0.8253, 0.6066], ["Zr", 0.8427, 0.6272, 0.8538], ["O", 0.8454, 0.1549, 0.6527], ["Zr", 0.0958, 0.5921, 0.5497], ["O", 0.9033, 0.8114, 0.7286], ["Zr", 0.2357, 0.3191, 0.8248], ["O", 0.1068, 0.5753, 0.9744], ["O", 0.3809, 0.5993, 0.8294], ["O", 0.7104, 0.7231, 0.5753], ["Zr", 0.4011, 0.9741, 0.7354], ["O", 0.4287, 0.8226, 0.9546], ["O", 0.3794, 0.8602, 0.481], ["O", 0.012, 0.2879, 0.9027], ["O", 0.0341, 0.9461, 0.7982], ["O", 0.4146, 0.3152, 0.8443], ["Zr", 0.8659, 0.3307, 0.5398], ["O", 0.2375, 0.4401, 0.8791], ["Zr", 0.8918, 0.3309, 0.6775], ["Zr", 0.1711, 0.4782, 0.6509], ["O", 0.8204, 0.3343, 0.8014], ["O", 0.4948, 0.1052, 0.7044], ["O", 0.5467, 0.029, 0.5098], ["Zr", 0.7299, 0.8285, 0.7464], ["O", 0.3628, 0.0429, 0.6233], ["O", 0.8595, 0.5717, 0.9529], ["Zr", 0.3581, 0.887, 0.9024], ["O", 0.2346, 0.7394, 0.8903], ["O", 0.0332, 0.6092, 0.6302], ["O", 0.2636, 0.0148, 0.5406], ["O", 0.9531, 0.7026, 0.5597], ["Zr", 0.9148, 0.0852, 0.6005], ["O", 0.7149, 0.2437, 0.8952], ["Zr", 0.8401, 0.588, 0.5982], ["O", 0.8003, 0.0266, 0.5523], ["Zr", 0.1089, 0.1081, 0.9101], ["O", 0.7158, 0.4915, 0.5593], ["O", 0.636, 0.6816, 0.9802], ["O", 0.9888, 0.9895, 0.8939], ["Zr", 0.2131, 0.9729, 0.6473], ["O", 0.7088, 0.7039, 0.8911], ["O", 0.209, 0.7291, 0.5169], ["Zr", 0.5749, 0.9594, 0.8269], ["O", 0.1245, 0.1405, 0.4822], ["Zr", 0.7308, 0.4983, 0.7662], ["O", 0.4991, 0.5321, 0.9052], ["O", 0.9933, 0.2293, 0.7231], ["O", 0.5897, 0.3888, 0.7667], ["Zr", 0.1772, 0.1593, 0.5513], ["O", 0.7316, 0.2276, 0.5046], ["O", 0.692, 0.6583, 0.7422], ["O", 0.5568, 0.7589, 0.6487], ["Zr", 0.3866, 0.1933, 0.6515], ["O", 0.2243, 0.4887, 0.5803], ["O", 0.8856, 0.3757, 0.475], ["Zr", 0.9768, 0.756, 0.6665], ["O", 0.5426, 0.9003, 0.7625], ["O", 0.8123, 0.0151, 0.7717], ["O", 0.4916, 0.2507, 0.9371], ["Zr", 0.2125, 0.6017, 0.8455], ["Zr", 0.6664, 0.1109, 0.6767], ["O", 0.6239, 0.1108, 0.9792], ["O", 0.0969, 0.1502, 0.9765], ["O", 0.5936, 0.1309, 0.8086], ["Zr", 0.1982, 0.0352, 0.8097], ["Zr", 0.6433, 0.1237, 0.5491], ["O", 0.2367, 0.9979, 0.942], ["O", 0.281, 0.3314, 0.6698], ["O", 0.099, 0.0685, 0.6077], ["O", 0.6443, 0.0257, 0.6151], ["O", 0.274, 0.2944, 0.51], ["Zr", 0.6939, 0.8478, 0.6307], ["O", 0.4771, 0.0248, 0.8852], ["O", 0.1396, 0.1938, 0.7855], ["O", 0.6135, 0.6351, 0.4832], ["O", 0.1295, 0.4363, 0.7162], ["Zr", 0.77, 0.7427, 0.9489], ["O", 0.0679, 0.6662, 0.7141], ["O", 0.7471, 0.2242, 0.7197], ["O", 0.8814, 0.4575, 0.726], ["Zr", 0.3836, 0.7391, 0.6404], ["Zr", 0.9998, 0.4723, 0.9257], ["O", 0.7926, 0.8155, 0.4914], ["O", 0.2542, 0.1089, 0.695], ["O", 0.4557, 0.4953, 0.5112]]}, "structure_after_r2scan": {"lattice_angstrom": [[11.347, 0.0, 0.0], [0.0, 11.347, 0.0], [0.0, 0.0, 31.011]], "sites_fractional": [["Al", 0.0368, 0.0226, 0.4668], ["Ga", 0.2347, 0.2403, 0.4549], ["Al", 0.9882, 0.4781, 0.4534], ["Ga", 0.2599, 0.7592, 0.4568], ["Al", 0.4806, 0.9725, 0.4644], ["Ga", 0.7719, 0.2682, 0.4493], ["Al", 0.5174, 0.528, 0.4604], ["Ga", 0.7224, 0.732, 0.4504], ["As", 0.1241, 0.3702, 0.408], ["As", 0.3797, 0.1211, 0.4163], ["As", 0.1232, 0.8784, 0.4148], ["As", 0.3721, 0.6206, 0.4129], ["As", 0.6206, 0.3815, 0.4132], ["As", 0.8836, 0.1143, 0.4147], ["As", 0.6123, 0.8768, 0.4106], ["As", 0.8723, 0.6209, 0.4114], ["Al", 0.9968, 0.2433, 0.3654], ["Ga", 0.2519, 0.0006, 0.3675], ["Al", 0.9989, 0.7508, 0.3674], ["Ga", 0.2488, 0.498, 0.3652], ["Al", 0.4985, 0.2484, 0.3677], ["Ga", 0.7493, 0.9981, 0.3673], ["Al", 0.4951, 0.7482, 0.3654], ["Ga", 0.7489, 0.4995, 0.365], ["As", 0.1246, 0.125, 0.3202], ["As", 0.3754, 0.375, 0.3202], ["As", 0.1246, 0.625, 0.3202], ["As", 0.3754, 0.875, 0.3202], ["As", 0.6246, 0.125, 0.3202], ["As", 0.8754, 0.375, 0.3202], ["As", 0.6246, 0.625, 0.3202], ["As", 0.8754, 0.875, 0.3202], ["Al", 0.0, 0.0, 0.2744], ["Ga", 0.25, 0.25, 0.2744], ["Al", 0.0, 0.5, 0.2744], ["Ga", 0.25, 0.75, 0.2744], ["Al", 0.5, 0.0, 0.2744], ["Ga", 0.75, 0.25, 0.2744], ["Al", 0.5, 0.5, 0.2744], ["Ga", 0.75, 0.75, 0.2744], ["As", 0.1246, 0.375, 0.2287], ["As", 0.3754, 0.125, 0.2287], ["As", 0.1246, 0.875, 0.2287], ["As", 0.3754, 0.625, 0.2287], ["As", 0.6246, 0.375, 0.2287], ["As", 0.8754, 0.125, 0.2287], ["As", 0.6246, 0.875, 0.2287], ["As", 0.8754, 0.625, 0.2287], ["Al", 0.0, 0.25, 0.183], ["Ga", 0.25, 0.0, 0.183], ["Al", 0.0, 0.75, 0.183], ["Ga", 0.25, 0.5, 0.183], ["Al", 0.5, 0.25, 0.183], ["Ga", 0.75, 0.0, 0.183], ["Al", 0.5, 0.75, 0.183], ["Ga", 0.75, 0.5, 0.183], ["As", 0.1246, 0.125, 0.1372], ["As", 0.3754, 0.375, 0.1372], ["As", 0.1246, 0.625, 0.1372], ["As", 0.3754, 0.875, 0.1372], ["As", 0.6246, 0.125, 0.1372], ["As", 0.8754, 0.375, 0.1372], ["As", 0.6246, 0.625, 0.1372], ["As", 0.8754, 0.875, 0.1372], ["Al", 0.0011, 0.9947, 0.0898], ["Ga", 0.2526, 0.2503, 0.0924], ["Al", 0.0018, 0.5002, 0.0934], ["Ga", 0.2525, 0.7523, 0.0897], ["Al", 0.4904, 0.0081, 0.0916], ["Ga", 0.7477, 0.2523, 0.0895], ["Al", 0.5024, 0.5003, 0.0875], ["Ga", 0.7466, 0.7528, 0.093], ["As", 0.1249, 0.3725, 0.0499], ["As", 0.3731, 0.1362, 0.0414], ["As", 0.1229, 0.8686, 0.0406], ["As", 0.376, 0.6287, 0.0419], ["As", 0.634, 0.3802, 0.0373], ["As", 0.8744, 0.122, 0.0452], ["As", 0.609, 0.8719, 0.0511], ["As", 0.8855, 0.6346, 0.049], ["Al", 0.0017, 0.2532, 0.0027], ["Ga", 0.216, 0.0345, 0.0008], ["Al", 0.0289, 0.7047, 0.9943], ["Ga", 0.2377, 0.5014, 0.0026], ["Al", 0.5232, 0.2325, 0.9928], ["Ga", 0.725, 0.0039, 0.0088], ["Al", 0.5074, 0.752, 0.9954], ["Ga", 0.8073, 0.4852, 0.0007], ["O", 0.3517, 0.869, 0.6839], ["O", 0.0378, 0.6157, 0.8835], ["O", 0.9753, 0.7885, 0.9503], ["O", 0.5023, 0.4958, 0.5941], ["O", 0.8673, 0.4626, 0.8807], ["O", 0.0967, 0.8871, 0.6851], ["Zr", 0.1817, 0.2648, 0.723], ["Zr", 0.497, 0.2599, 0.7868], ["O", 0.3031, 0.6014, 0.6598], ["Zr", 0.5746, 0.617, 0.5499], ["O", 0.7261, 0.8448, 0.8103], ["O", 0.7177, 0.001, 0.8678], ["O", 0.8972, 0.9034, 0.6141], ["O", 0.4487, 0.7404, 0.5699], ["O", 0.2422, 0.9133, 0.7607], ["Zr", 0.4079, 0.3913, 0.9098], ["O", 0.1257, 0.6877, 0.795], ["O", 0.0366, 0.3543, 0.6448], ["O", 0.3802, 0.065, 0.7932], ["O", 0.5683, 0.2562, 0.6492], ["Zr", 0.8813, 0.8606, 0.5399], ["O", 0.7349, 0.9363, 0.9527], ["Zr", 0.8696, 0.9625, 0.8319], ["Zr", 0.0382, 0.54, 0.7581], ["O", 0.5302, 0.2748, 0.5626], ["O", 0.7622, 0.2532, 0.5846], ["Zr", 0.8588, 0.2852, 0.8658], ["O", 0.9236, 0.3737, 0.9793], ["O", 0.6811, 0.5673, 0.8262], ["O", 0.0125, 0.9486, 0.5148], ["O", 0.2127, 0.1763, 0.8632], ["O", 0.0792, 0.5374, 0.492], ["O", 0.8159, 0.7081, 0.6491], ["O", 0.2047, 0.9473, 0.8665], ["O", 0.9917, 0.2097, 0.5546], ["O", 0.137, 0.4577, 0.8054], ["Zr", 0.3735, 0.3814, 0.5555], ["O", 0.9543, 0.4731, 0.5638], ["O", 0.9146, 0.1421, 0.8321], ["Zr", 0.8642, 0.1885, 0.7673], ["Zr", 0.0663, 0.8161, 0.8939], ["O", 0.2972, 0.2485, 0.5912], ["Zr", 0.6346, 0.0887, 0.9183], ["O", 0.9243, 0.7956, 0.8559], ["O", 0.8926, 0.5861, 0.7947], ["O", 0.4822, 0.8151, 0.8566], ["Zr", 0.6353, 0.3755, 0.6064], ["O", 0.7055, 0.9356, 0.6895], ["Zr", 0.3166, 0.8488, 0.5448], ["O", 0.7821, 0.4452, 0.6394], ["O", 0.327, 0.3053, 0.7637], ["Zr", 0.0882, 0.825, 0.7528], ["O", 0.3205, 0.4185, 0.9628], ["Zr", 0.5397, 0.6409, 0.8563], ["O", 0.2505, 0.8271, 0.6069], ["Zr", 0.8459, 0.6267, 0.8538], ["O", 0.8502, 0.1552, 0.6528], ["Zr", 0.0981, 0.5922, 0.5496], ["O", 0.9076, 0.8131, 0.7278], ["Zr", 0.2426, 0.3196, 0.8245], ["O", 0.106, 0.579, 0.9741], ["O", 0.3834, 0.6029, 0.8286], ["O", 0.7131, 0.7266, 0.5745], ["Zr", 0.4066, 0.9731, 0.7354], ["O", 0.4303, 0.8236, 0.9547], ["O", 0.3806, 0.8608, 0.4805], ["O", 0.0149, 0.2922, 0.9033], ["O", 0.0405, 0.9443, 0.7987], ["O", 0.4212, 0.3154, 0.8429], ["Zr", 0.8689, 0.331, 0.5399], ["O", 0.246, 0.4402, 0.8779], ["Zr", 0.8943, 0.3319, 0.6773], ["Zr", 0.1755, 0.48, 0.6505], ["O", 0.8186, 0.3354, 0.8033], ["O", 0.4979, 0.1085, 0.7056], ["O", 0.5483, 0.0293, 0.5101], ["Zr", 0.7331, 0.8286, 0.7453], ["O", 0.3685, 0.0449, 0.6239], ["O", 0.8595, 0.5817, 0.9524], ["Zr", 0.3627, 0.8892, 0.9023], ["O", 0.236, 0.7408, 0.8903], ["O", 0.0374, 0.6104, 0.6299], ["O", 0.2682, 0.0151, 0.5413], ["O", 0.9546, 0.7024, 0.5591], ["Zr", 0.9179, 0.0852, 0.6004], ["O", 0.7326, 0.2246, 0.9018], ["Zr", 0.8426, 0.5902, 0.5975], ["O", 0.8027, 0.0266, 0.5523], ["Zr", 0.1149, 0.1083, 0.9104], ["O", 0.7175, 0.4941, 0.5595], ["O", 0.6419, 0.6921, 0.9792], ["O", 0.9943, 0.9905, 0.894], ["Zr", 0.2178, 0.9746, 0.6471], ["O", 0.7113, 0.7086, 0.8904], ["O", 0.2109, 0.7284, 0.517], ["Zr", 0.5777, 0.9629, 0.8264], ["O", 0.1273, 0.1398, 0.4823], ["Zr", 0.7347, 0.4991, 0.7663], ["O", 0.5069, 0.5321, 0.9039], ["O", 0.9954, 0.2329, 0.7247], ["O", 0.5931, 0.3912, 0.7659], ["Zr", 0.1802, 0.1588, 0.5509], ["O", 0.7329, 0.229, 0.5051], ["O", 0.6968, 0.6583, 0.7413], ["O", 0.5615, 0.7614, 0.6481], ["Zr", 0.39, 0.196, 0.6517], ["O", 0.226, 0.489, 0.5807], ["O", 0.8874, 0.3754, 0.4751], ["Zr", 0.9798, 0.7574, 0.6661], ["O", 0.547, 0.8987, 0.7619], ["O", 0.8194, 0.0169, 0.7706], ["O", 0.4973, 0.2515, 0.9375], ["Zr", 0.2162, 0.6013, 0.8457], ["Zr", 0.6698, 0.1127, 0.6767], ["O", 0.6219, 0.1147, 0.9849], ["O", 0.0982, 0.1521, 0.9764], ["O", 0.6027, 0.1314, 0.8056], ["Zr", 0.2036, 0.0354, 0.8097], ["Zr", 0.645, 0.1245, 0.5492], ["O", 0.2404, 0.9994, 0.9427], ["O", 0.2838, 0.3336, 0.6695], ["O", 0.1018, 0.0667, 0.6075], ["O", 0.6479, 0.0286, 0.6149], ["O", 0.277, 0.2938, 0.5104], ["Zr", 0.6983, 0.8503, 0.6296], ["O", 0.4892, 0.0226, 0.8875], ["O", 0.1482, 0.1922, 0.7849], ["O", 0.6147, 0.6358, 0.4829], ["O", 0.1347, 0.4391, 0.7162], ["Zr", 0.7706, 0.7556, 0.9466], ["O", 0.07, 0.6672, 0.714], ["O", 0.7498, 0.2278, 0.7188], ["O", 0.8848, 0.4569, 0.7264], ["Zr", 0.3884, 0.7393, 0.6405], ["Zr", 0.9985, 0.4751, 0.9262], ["O", 0.7965, 0.818, 0.4903], ["O", 0.2567, 0.1112, 0.6942], ["O", 0.459, 0.495, 0.5112]]}, "definitions": "The barrier for holes is the channel's valence edge less the insulator's, and that for electrons is the insulator's conduction edge less the channel's. By our own rule, the glass's valence edge passes over one filled level for every 20 anions, which in oxides usually puts it 0.2 to 0.7 eV under the highest, and with nitrogen can put it further. Its conduction edge passes over up to as many empty levels that are spread over fewer than ten atoms.", "run_times": ["r²SCAN and HSE06 on the channel's crystal in our DFT code (8 atoms): 41 s on 16 vCPUs (AMD EPYC).", "melt, quench and vibrations of the glass with PET-MAD, 6 runs (99 atoms): 888 to 1,535 s each on 4 vCPUs (AMD EPYC, Intel Xeon).", "r²SCAN relaxation of the glass in our DFT code, 6 runs (99 atoms): 70 to 394 s each on 16 vCPUs (AMD EPYC, Intel Xeon).", "levels of the glass in our DFT code, once with HSE06 and twice with dielectric-dependent PBE0, 6 runs (99 atoms): 195 to 486 s each on 16 vCPUs (AMD EPYC, Intel Xeon).", "melt and quench of the insulator on the channel with PET-MAD, 10 runs (226 atoms): 1,112 to 1,556 s each on 16 vCPUs (AMD EPYC, Intel Xeon).", "r²SCAN relaxation of the stack in our DFT code, 10 runs (226 atoms): 187 to 436 s each on 16 vCPUs (AMD EPYC, Intel Xeon)."]}